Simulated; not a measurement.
{"formula": "Ca2Ni3PdAs4", "space_group": "P-4m2", "property": "electric field gradients and quadrupole couplings", "method": {"name": "r²SCAN", "program": "our DFT code", "known_error": "In our tests on 74 crystals, 83 quadrupole couplings of various elements lay typically 10% from the measured ones, and within 25% four times in five, though small ones can be far off."}, "notes": ["The gradients are for atoms at rest. Vzz is the tensor's principal value of largest size. A coupling is the size of eQVzz/h, for the isotope's tabulated quadrupole moment Q (Stone, IAEA, INDC(NDS)-0833, 2021). A site's number counts its element's sites in the structure's order."], "caution": "Some of these results are doubtful; see the notes after them.", "structure": {"cell": {"a": 4.185, "c": 9.61}, "sites": [["Ca", "2g", 0, 0.5, 0.2531], ["Ni", "1a", 0, 0, 0], ["Ni", "2g", 0, 0.5, 0.6166], ["Pd", "1b", 0.5, 0.5, 0], ["As", "1c", 0.5, 0.5, 0.5], ["As", "1d", 0, 0, 0.5], ["As", "2g", 0, 0.5, 0.8581]], "relaxed_in": "r²SCAN", "starting_structure": "a calculated one from the Alexandria database"}, "values": {"sites": {"Ca": {"Vzz_1e21_V_per_m2": 0.25, "asymmetry": 0.16, "isotope": "43Ca", "quadrupole_coupling_size_MHz": 0.247, "highest_NQR_line_MHz": 0.053}, "Ni1": {"Vzz_1e21_V_per_m2": null}, "Ni2": {"Vzz_1e21_V_per_m2": -1.14, "asymmetry": 0.06, "isotope": "61Ni", "quadrupole_coupling_size_MHz": 4.47, "highest_NQR_line_MHz": 2.24}, "Pd": {"Vzz_1e21_V_per_m2": null}, "As1": {"Vzz_1e21_V_per_m2": -11.1, "asymmetry": 0.0, "Vzz_axis": "along c", "isotope": "75As", "quadrupole_coupling_size_MHz": 83.7, "highest_NQR_line_MHz": 41.8}, "As2": {"Vzz_1e21_V_per_m2": -11.6, "asymmetry": 0.0, "Vzz_axis": "along c", "isotope": "75As", "quadrupole_coupling_size_MHz": 87.0, "highest_NQR_line_MHz": 43.5}, "As3": {"Vzz_1e21_V_per_m2": 1.56, "asymmetry": 0.23, "Vzz_axis": "at right angles to c", "isotope": "75As", "quadrupole_coupling_size_MHz": 11.7, "highest_NQR_line_MHz": 5.9}}}, "ground_state": {"method": "r²SCAN", "program": "our DFT code", "energy_above_hull_meV_per_atom": 10, "magnetic_order": "none"}, "notes_on_the_results": {"notes": ["In 10²¹ V/m², Vzz comes out as −0.08 (asymmetry 0.00) at Ni1. That isn't given as a value, since it changes much with the k-points.", "In 10²¹ V/m², Vzz comes out as +1.03 (asymmetry 0.00) at Pd. That isn't given as a value, since it's what is left of large parts that cancel, on which our codes have disagreed.", "By Löwdin's projections, As1's p orbital along the axis of Vzz holds 1.38 electrons, and the two across it 1.16 each on average; As2's p orbital along the axis of Vzz holds 1.39 electrons, and the two across it 1.15 each on average; As3's p orbital along the axis of Vzz holds 1.30 electrons, and the two across it 1.31 each on average. These counts move charge from anions to cations, so they compare only between sites with like neighbours, and to about 0.03 electron. In our tests such counts followed large changes of a gradient, but not always those of about 10%.", "The gradient at Ni2 is less sure than the known error says. In our repeats of gradients over 0.3 × 10²¹ V/m² that passed our other checks, our DFT code's and VASP's sizes differed by over a quarter at 17 of 48 sites of Ni and 12 of 44 of Ir, against 4% of all others.", "At Ca and Ni2, a coarser mesh of k-points may change the gradient by up to a quarter, or by 0.04 × 10²¹ V/m² where it is small."]}, "run_times": {"this_property": ["Our DFT code, r²SCAN single point with electric field gradients, 2 runs (10 atoms): 20 s (1,152 k-points) and 37 s (2,352 k-points) on 16 vCPUs (AMD EPYC).", "Our DFT code, r²SCAN single point (10 atoms, 576 k-points): 62 s on 4 vCPUs (AMD EPYC).", "Together these used 19 vCPU-minutes."]}}